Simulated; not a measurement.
{"formula": "BaRu3O9", "space_group": "P2_1/m", "property": "phonon spectrum", "method": {"name": "harmonic phonons by finite displacements in r²SCAN", "program": "Our DFT code for the forces and phonopy 4.13 for the interpolation, with our own scripts for the force constants and sums", "known_error": "In our tests of r²SCAN, 11 of 136 crystals with a measured structure had an imaginary mode, and in 7 crystals whose lowest mode was at 20i to 73i cm⁻¹, VASP's lay within 9 cm⁻¹ of it."}, "notes": ["The force constants are from frozen waves at 8 distinct wavevectors, on a superlattice that is at least 11 Å across. The softest waves were calculated again with more k-points.", "The electrons are smeared by 0.15 eV, which weakens any anomaly that comes from the Fermi surface.", "The zone's boundary is listed only where a wave doubles the cell.", "The k-points can move a metal's low modes far: in our tests a denser mesh raised one by half in one metal, and made a large imaginary one real in another.", "The spectrum is that of this magnetic state, and weak moments that the real metal lacks could hide an instability.", "The dispersion's lines are in the reciprocal axes of the conventional cell, and run from Γ up to the wave that doubles the primitive cell. A point with * is interpolated, which is least sure for the lowest branches, and can make a real mode imaginary.", "A negative frequency is an imaginary one.", "Wavevectors q are in the reciprocal axes of the conventional cell.", "The remaining notes are on the crystal's structure and ground state.", "Without a U, r²SCAN can turn an insulating oxide or halide with moments into a metal.", "r²SCAN can give a metal moments that are too large, or that the real one lacks, and can choose the wrong order."], "caution": "Some of these results are doubtful; see the notes after them.", "structure": {"cell": {"a": 5.674, "b": 7.535, "c": 7.824, "beta": 94.09}, "sites": [["Ba", "2e", 0.0312, 0.25, 0.4297], ["Ru", "2a", 0, 0, 0], ["Ru", "4f", 0.4718, 0.0033, 0.6971], ["O", "2e", 0.0393, 0.25, 1.0057], ["O", "2e", 0.4192, 0.25, 0.687], ["O", "2e", 0.4824, 0.25, 0.2967], ["O", "4f", 0.1736, 0.5195, 0.7931], ["O", "4f", 0.2901, 0.526, 0.1276], ["O", "4f", 0.2928, 0.5282, 0.4752]], "relaxed_in": "r²SCAN", "starting_structure": "a calculated one from the Alexandria database"}, "values": {"has_imaginary_modes": true, "most_imaginary_frequency_cm-1": -16, "most_imaginary_at": "q = (0, 0, 1/2)", "highest_frequency_cm-1": 727, "optical_frequencies_at_gamma_cm-1": [18, 49, 61, 90, 91, 121, 121, 122, 132, 138, 146, 155, 174, 177, 184, 186, 196, 206, 236, 237, 239, 252, 270, 271, 278, 280, 285, 288, 293, 297, 303, 315, 318, 321, 323, 330, 331, 338, 349, 350, 350, 363, 368, 379, 386, 389, 401, 408, 414, 432, 435, 439, 464, 468, 484, 496, 500, 500, 505, 514, 528, 533, 562, 577, 589, 608, 628, 628, 636, 652, 685, 688, 700, 720, 723], "frequencies_at_zone_boundary_cm-1": {"q = (0, 0, 1/2)": [-16, 24, 54, 59, 74, 84, 88, 105, 114, 116, 130, 133, 142, 145, 147, 155, 169, 170, 196, 203, 208, 212, 239, 239, 240, 252, 262, 273, 278, 293, 294, 306, 307, 307, 314, 314, 320, 322, 330, 332, 333, 357, 358, 363, 374, 374, 376, 385, 392, 394, 406, 416, 423, 433, 438, 464, 474, 494, 498, 502, 503, 518, 529, 534, 537, 562, 563, 587, 588, 628, 629, 642, 651, 679, 690, 702, 723, 724], "q = (1/2, 0, 0)": [-6, 54, 59, 87, 100, 100, 101, 117, 122, 123, 125, 141, 146, 148, 151, 152, 163, 179, 183, 199, 216, 217, 231, 241, 250, 257, 259, 266, 268, 276, 291, 300, 301, 306, 306, 320, 323, 327, 334, 334, 349, 353, 361, 362, 371, 371, 376, 384, 398, 406, 407, 421, 436, 439, 451, 463, 477, 497, 498, 507, 514, 524, 528, 538, 545, 563, 572, 576, 590, 594, 628, 651, 667, 678, 699, 700, 719, 725], "q = (1/2, 0, 1/2)": [18, 44, 51, 82, 91, 92, 93, 104, 114, 115, 126, 128, 131, 164, 166, 169, 188, 194, 194, 199, 211, 217, 247, 247, 247, 250, 265, 269, 276, 277, 284, 286, 298, 299, 308, 318, 325, 327, 329, 338, 340, 340, 354, 364, 372, 381, 384, 388, 392, 394, 413, 419, 431, 439, 446, 448, 459, 485, 504, 505, 510, 511, 533, 549, 554, 569, 573, 591, 595, 604, 623, 654, 654, 686, 688, 704, 717, 727], "q = (0, 1/2, 0)": [51, 51, 77, 77, 81, 81, 123, 123, 133, 133, 143, 143, 175, 175, 183, 183, 194, 194, 206, 206, 220, 220, 235, 235, 250, 250, 269, 269, 288, 288, 294, 294, 303, 303, 304, 304, 312, 312, 326, 326, 350, 350, 354, 354, 368, 368, 384, 384, 396, 396, 407, 407, 413, 413, 445, 445, 485, 485, 494, 494, 518, 518, 559, 559, 587, 587, 609, 609, 618, 618, 629, 629, 672, 672, 692, 692, 702, 702], "q = (0, 1/2, 1/2)": [53, 53, 97, 97, 106, 106, 119, 119, 126, 126, 152, 152, 169, 169, 180, 180, 185, 185, 208, 208, 218, 218, 222, 222, 237, 237, 275, 275, 280, 280, 288, 288, 301, 301, 313, 313, 326, 326, 330, 330, 350, 350, 353, 353, 374, 374, 383, 383, 394, 394, 403, 403, 414, 414, 443, 443, 496, 496, 510, 510, 523, 523, 556, 556, 576, 576, 607, 607, 619, 619, 628, 628, 667, 667, 694, 694, 708, 708], "q = (1/2, 1/2, 1/2)": [56, 56, 86, 86, 109, 109, 115, 115, 139, 139, 158, 158, 172, 172, 188, 188, 204, 204, 216, 216, 219, 219, 231, 231, 248, 248, 263, 263, 277, 277, 292, 292, 301, 301, 302, 302, 324, 324, 331, 331, 336, 336, 361, 361, 374, 374, 388, 388, 396, 396, 415, 415, 420, 420, 432, 432, 465, 465, 519, 519, 540, 540, 580, 580, 583, 583, 594, 594, 613, 613, 629, 629, 675, 675, 696, 696, 704, 704], "q = (1/2, 1/2, 0)": [57, 57, 89, 89, 111, 111, 129, 129, 141, 141, 152, 152, 175, 175, 185, 185, 199, 199, 214, 214, 216, 216, 220, 220, 236, 236, 269, 269, 271, 271, 293, 293, 307, 307, 313, 313, 323, 323, 332, 332, 337, 337, 361, 361, 377, 377, 386, 386, 398, 398, 412, 412, 421, 421, 440, 440, 487, 487, 515, 515, 544, 544, 558, 558, 584, 584, 593, 593, 608, 608, 642, 642, 667, 667, 697, 697, 706, 706]}, "dispersion_cm-1": {"(ζ, 0, 0)": {"ζ = 0": [0, 0, 0, 18, 49, 61, 90, 91, 121, 121, 122, 132, 138, 146, 155, 174, 177, 184, 186, 196, 206, 236, 237, 239, 252, 270, 271, 278, 280, 285, 288, 293, 297, 303, 315, 318, 321, 323, 330, 331, 338, 349, 350, 350, 363, 368, 379, 386, 389, 401, 408, 414, 432, 435, 439, 465, 468, 484, 496, 500, 500, 505, 513, 528, 533, 562, 577, 589, 608, 628, 628, 636, 652, 685, 688, 700, 720, 723], "ζ = 1/4*": [12, 50, 55, 60, 60, 92, 98, 105, 110, 120, 122, 131, 133, 137, 170, 171, 172, 183, 198, 206, 211, 212, 226, 237, 252, 257, 263, 271, 277, 287, 289, 299, 302, 308, 316, 317, 320, 324, 325, 335, 343, 348, 356, 363, 371, 375, 378, 378, 394, 400, 407, 416, 432, 437, 440, 471, 472, 487, 496, 499, 511, 514, 523, 533, 538, 557, 573, 589, 593, 618, 628, 655, 655, 679, 682, 712, 716, 723], "ζ = 1/2": [-6, 54, 59, 87, 100, 100, 101, 117, 122, 123, 125, 141, 146, 148, 151, 152, 163, 179, 183, 199, 216, 217, 231, 241, 250, 257, 259, 266, 268, 276, 291, 300, 301, 306, 306, 320, 323, 327, 334, 334, 349, 353, 361, 362, 371, 371, 376, 384, 398, 406, 407, 421, 436, 439, 451, 463, 477, 497, 498, 507, 514, 524, 528, 538, 545, 563, 572, 576, 590, 594, 628, 651, 667, 678, 699, 700, 719, 725]}, "(0, ζ, 0)": {"ζ = 0": [0, 0, 0, 18, 49, 61, 90, 91, 121, 121, 122, 132, 138, 146, 155, 174, 177, 184, 186, 196, 206, 236, 237, 239, 252, 270, 271, 278, 280, 285, 288, 293, 297, 303, 315, 318, 321, 323, 330, 331, 338, 349, 350, 350, 363, 368, 379, 386, 389, 401, 408, 414, 432, 435, 439, 465, 468, 484, 496, 500, 500, 505, 513, 528, 533, 562, 577, 589, 608, 628, 628, 636, 652, 685, 688, 700, 720, 723], "ζ = 1/4*": [36, 44, 50, 64, 77, 87, 97, 105, 121, 132, 137, 142, 148, 160, 160, 165, 179, 192, 195, 203, 220, 232, 233, 255, 260, 261, 271, 277, 279, 285, 291, 296, 297, 299, 302, 311, 316, 321, 321, 332, 338, 344, 356, 361, 370, 373, 379, 383, 392, 401, 404, 410, 417, 428, 436, 462, 471, 492, 496, 500, 512, 523, 526, 544, 555, 581, 588, 595, 607, 623, 630, 630, 657, 681, 694, 694, 709, 720], "ζ = 1/2": [51, 51, 77, 77, 81, 81, 123, 123, 133, 133, 143, 143, 175, 175, 183, 183, 194, 194, 206, 206, 220, 220, 235, 235, 250, 250, 269, 269, 288, 288, 294, 294, 303, 303, 304, 304, 312, 312, 326, 326, 350, 350, 354, 354, 368, 368, 384, 384, 396, 396, 407, 407, 413, 413, 445, 445, 485, 485, 494, 494, 518, 518, 559, 559, 587, 587, 609, 609, 618, 618, 629, 629, 672, 672, 692, 692, 702, 702]}, "(0, 0, ζ)": {"ζ = 0": [0, 0, 0, 18, 49, 61, 90, 91, 121, 121, 122, 132, 138, 146, 155, 174, 177, 184, 186, 196, 206, 236, 237, 239, 252, 270, 271, 278, 280, 285, 288, 293, 297, 303, 315, 318, 321, 323, 330, 331, 338, 349, 350, 350, 363, 368, 379, 386, 389, 401, 408, 414, 432, 435, 439, 465, 468, 484, 496, 500, 500, 505, 513, 528, 533, 562, 577, 589, 608, 628, 628, 636, 652, 685, 688, 700, 720, 723], "ζ = 1/4*": [6, 35, 36, 43, 47, 78, 98, 103, 115, 116, 118, 128, 135, 144, 153, 168, 179, 186, 191, 193, 210, 219, 226, 243, 256, 257, 260, 284, 286, 287, 289, 294, 303, 308, 313, 317, 319, 322, 328, 335, 338, 346, 356, 358, 368, 370, 378, 387, 389, 397, 407, 416, 430, 434, 438, 471, 472, 480, 495, 499, 508, 514, 519, 527, 534, 559, 574, 588, 600, 628, 629, 638, 652, 682, 689, 701, 721, 723], "ζ = 1/2": [-16, 24, 54, 59, 74, 84, 88, 105, 114, 116, 130, 133, 142, 145, 147, 155, 169, 170, 196, 203, 208, 212, 239, 239, 240, 252, 262, 273, 278, 293, 294, 306, 307, 307, 314, 314, 320, 322, 330, 332, 333, 357, 358, 363, 374, 374, 376, 385, 392, 394, 406, 416, 423, 433, 438, 464, 474, 494, 498, 502, 503, 518, 529, 534, 537, 562, 563, 587, 588, 628, 629, 642, 651, 679, 690, 702, 723, 724]}}, "density_of_states": {"bin_width_cm-1": 40, "percent_of_modes": [1, 4, 6, 7, 7, 6, 7, 10, 8, 9, 7, 2, 5, 4, 5, 4, 3, 5, 1], "percent_imaginary": "<0.1"}, "mean_frequency_cm-1": null, "zero_point_energy_meV_per_atom": null, "vibrational_entropy_J_per_K_mol_atoms": null, "isochoric_heat_capacity_J_per_K_mol_atoms": null}, "ground_state": {"method": "r²SCAN", "program": "our DFT code", "energy_above_hull_meV_per_atom": 89, "magnetic_order": "antiferromagnetic"}, "notes_on_the_results": {"notes": ["There are imaginary modes at 2 of the 8 wavevectors that were calculated. The lowest calculated mode is 16i cm⁻¹ at q = (0, 0, 1/2). It has 99% of its kinetic energy on Ru, and moves the atoms mostly along b. Ru moves furthest. So in r²SCAN the crystal would distort at 0 K, but that functional can invent such a mode in a magnetic metal. In our test it gave a stable ferromagnet (hcp Co) a mode of about 250i cm⁻¹ in two codes, where PBEsol has a real one at 266 cm⁻¹.", "The sums over the modes don't count as values, since they need every mode to be real. With every imaginary mode taken as a real one of the same size, the sums over the zone give a mean frequency of 353 cm⁻¹, a zero-point energy of 65.7 meV per atom, and at 298 K an entropy of 19.3 and a heat capacity of 19.2 J/(K·mol of atoms).", "It's calculated as a metal, without LO–TO splitting, so if the real crystal has a gap, the top of each band of modes may be too low.", "The forces are those of its calculated antiferromagnetic order at 0 K.", "The remaining notes are on the crystal's structure and ground state.", "The ground state leaves out spin–orbit coupling, which is strong on Ru, and can change or remove the moments, and with them the order and any gap."]}, "run_times": {"this_property": ["Our DFT code, r²SCAN single point, 249 runs (spin-polarised): from 49 s (52 atoms, 64 k-points) to 8.8 min (52 atoms, 160 k-points) on 16 vCPUs, summing to 13 h.", "Our DFT code, r²SCAN single point, 17 runs (104 atoms, 80 k-points, spin-polarised): 3.3 to 5.4 min each on 32 vCPUs (AMD EPYC), summing to 67 min.", "phonopy, phonon spectrum and thermal properties from given force constants (26 atoms): 2 s on 4 vCPUs (Intel Xeon).", "phonopy, phonon density of states from given force constants (26 atoms): 2 s on 4 vCPUs (Intel Xeon).", "phonopy, phonon dispersion from given force constants (26 atoms): 2 s on 4 vCPUs (Intel Xeon).", "Together these used 246 vCPU-hours."]}}